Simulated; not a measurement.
{"material": "amorphous Ta₆₇Ti₁₃Ge₁₂Hf₈ oxide", "family": "optical oxide films and glasses", "design": {"base": "Ta", "second": "Hf", "second_percent": 8, "third": "Ge", "third_percent": 12, "fourth": "Ti", "fourth_percent": 13}, "nominal_atomic_percent": {"Ge": 3.6, "Hf": 2.4, "O": 70.01, "Ta": 20.09, "Ti": 3.9}, "method": "One cell of this glass, which learned potentials quenched from the melt and DFT then relaxed. One cell's values scatter about the glass's. Springs kept the hot anions from pairing. So fast a quench leaves more disorder than a real glass has, and the composition may really crystallise or unmix. VASP then calculated the cells in r²SCAN+rVV10 at one k-point, without spin. A cell counts as relaxed if no force is over 0.15 eV/Å. A learned potential proposes how the ions follow a strain or a field, and directions in which it slides are pinned. That can leave one cell's modulus a fifth too high. The moduli are Voigt's averages, an upper bound. Neighbours are counted within 1.32 times the cation's usual distance to its three nearest anions, and their means are over the cations. The mean bond length averages each kind of bond's median. The formation energy is from the elements' crystals and molecules, whose runs had their own cutoff and k-meshes, with no correction. The electrons' responses are plain r²SCAN's. The spectrum is of independent electrons on a finer mesh, with the empty bands raised by HSE06's shift. Tauc's line is fitted where α is 30,000 to 200,000 per cm, and no gap is given where it ends well below the cells' lowest transitions. The index is at 633 nm, from ε∞ in a finite field, with that spectrum's dispersion.", "check_against_measurements": {"summary": "Against measurements on dense films and bulk glasses of oxides and oxynitrides, this method's mean error, and its root-mean-square error in a change, were: density 1% low and 5% (45 cases); Young's modulus 18% low and 21% (29 cases); index 1% high and 3% (34 cases); dielectric constant κ 3% low and 37% (76 cases); Tauc gap 13% low and 23% (31 cases, and 1 with no value). Over amorphous materials of all sorts, they were 1% high and 2% for 50 bond lengths, and 1% high and 13% for 53 coordination numbers. No formation energy or thermal conductivity was compared.", "properties": {"density": {"bar": "met", "least_change_taken_as_resolved": "12%"}, "Young's modulus": {"bar": "missed, with an error in a change of 21% (23% among films), against a bar of 11% and 64% for predicting no change", "least_change_taken_as_resolved": "26%"}, "refractive index": {"bar": "missed, with an error in a change of 4.1% among films, against a bar of 3.5% and 19% for predicting no change", "least_change_taken_as_resolved": "7%"}, "dielectric constant κ": {"bar": "missed, with an error in a change of 37% (45% among films), against a bar of 15% and 90% for predicting no change", "least_change_taken_as_resolved": "57%"}, "Tauc gap": {"bar": "missed, with an error in a change of 23%, against a bar of 9% and 39% for predicting no change", "least_change_taken_as_resolved": "26%"}, "mean bond length": {"bar": "missed, with an error in a change of 2.7% among films, against a bar of 2% and 22% for predicting no change", "least_change_taken_as_resolved": "4%"}, "mean coordination number": {"bar": "missed, with an error in a change of 13% (15% among films), against a bar of 10% and 69% for predicting no change", "least_change_taken_as_resolved": "17%"}}}, "atoms_in_the_cell": {"Ge": 3, "Hf": 3, "O": 70, "Ta": 20, "Ti": 4}, "density_g_per_cm3": 7.434, "youngs_modulus_gpa": 112.053, "mean_coordination": 5.8, "mean_bond_length_angstrom": 1.971, "formation_energy_ev_per_atom": -2.994, "static_dielectric_constant": 17.564, "refractive_index": 2.158, "tauc_gap_ev": 4.437, "bulk_modulus_gpa": 88.117, "shear_modulus_gpa": 43.497, "electronic_dielectric_constant": 4.467, "hse06_gap_between_levels_at_gamma_ev": 4.264, "failures": [], "structure_from_the_learned_potential": {"cubic_cell_side_angstrom": 10.952, "positions_angstrom": {"Ge": [[6.304, 7.183, 3.254], [3.93, 0.9, 5.445], [1.047, 1.806, 4.613]], "Hf": [[9.574, 9.105, 7.081], [3.01, 2.951, 2.374], [1.451, 9.449, 4.949]], "O": [[5.957, 5.288, 10.67], [5.159, 3.683, 8.528], [8.897, 6.102, 1.13], [7.081, 2.017, 5.831], [7.725, 7.451, 10.3], [3.999, 4.114, 3.768], [5.582, 8.631, 2.597], [10.198, 5.539, 3.448], [9.643, 3.539, 5.534], [8.654, 9.435, 1.902], [5.407, 0.301, 4.819], [6.757, 3.33, 2.17], [0.53, 6.508, 10.408], [4.19, 8.118, 7.127], [5.792, 0.045, 7.37], [8.339, 4.897, 10.046], [1.229, 9.227, 6.992], [8.171, 4.292, 7.534], [6.114, 4.89, 6.063], [7.442, 1.996, 8.596], [2.37, 4.703, 1.615], [5.272, 6.905, 4.678], [10.227, 0.658, 1.876], [8.834, 0.276, 6.833], [3.792, 2.086, 6.734], [2.043, 7.452, 4.809], [1.748, 4.099, 8.03], [1.067, 2.779, 6.031], [3.618, 5.598, 6.245], [7.892, 10.451, 4.22], [10.934, 7.969, 3.053], [3.094, 5.292, 10.097], [9.521, 7.571, 8.389], [2.998, 10.469, 6.019], [2.812, 1.624, 4.176], [10.775, 5.719, 6.248], [4.52, 3.656, 1.086], [0.54, 2.792, 3.201], [5.591, 9.028, 9.496], [5.964, 6.407, 8.24], [4.129, 1.384, 1.628], [10.29, 10.279, 8.63], [2.947, 2.131, 9.562], [3.659, 6.68, 2.578], [2.019, 8.11, 1.132], [5.205, 1.117, 10.398], [2.149, 8.249, 9.204], [7.63, 9.124, 6.503], [7.786, 10.67, 9.535], [0.422, 0.203, 4.665], [0.598, 3.647, 10.768], [8.824, 1.915, 3.607], [3.916, 9.998, 0.684], [8.02, 7.389, 3.483], [7.892, 4.476, 4.007], [7.02, 0.737, 1.601], [10.517, 8.351, 5.444], [4.533, 7.322, 0.307], [1.492, 10.469, 10.705], [3.58, 10.645, 8.993], [1.782, 1.724, 1.054], [6.211, 5.887, 2.06], [9.434, 3.501, 1.551], [10.522, 5.088, 8.741], [10.16, 2.409, 8.01], [1.579, 5.114, 4.321], [9.896, 1.501, 10.416], [2.839, 9.533, 3.365], [7.027, 3.04, 10.823], [10.108, 8.229, 0.195]], "Ta": [[3.756, 8.69, 2.005], [3.312, 5.74, 4.313], [0.277, 6.581, 4.673], [6.986, 3.753, 8.991], [9.552, 3.69, 3.523], [9.355, 7.745, 2.133], [9.223, 0.865, 8.716], [1.025, 8.626, 10.683], [5.973, 7.216, 9.914], [10.806, 2.2, 0.897], [2.946, 9.296, 7.81], [5.979, 10.823, 9.192], [7.114, 10.897, 5.875], [9.538, 6.505, 9.907], [7.558, 3.778, 5.774], [10.844, 3.916, 7.132], [3.934, 5.459, 0.829], [8.495, 0.278, 2.611], [7.427, 4.691, 1.014], [3.124, 0.653, 10.866]], "Ti": [[5.135, 6.469, 6.54], [3.435, 3.117, 8.156], [5.869, 2.103, 1.123], [1.258, 4.908, 9.756]]}}, "structure_relaxed_by_dft": {"cubic_cell_side_angstrom": 10.828, "positions_angstrom": {"Ge": [[6.301, 7.046, 3.287], [3.901, 0.769, 5.233], [0.96, 2.07, 4.768]], "Hf": [[9.597, 9.07, 7.114], [2.848, 2.91, 2.335], [1.203, 9.442, 4.613]], "O": [[5.754, 5.293, 10.564], [4.531, 3.597, 8.628], [8.739, 6.148, 1.066], [7.405, 1.77, 5.473], [7.686, 7.581, 10.184], [3.988, 4.076, 3.631], [5.49, 8.534, 2.855], [10.045, 5.669, 3.387], [10.258, 3.101, 5.187], [8.279, 9.106, 1.798], [5.411, 0.133, 4.641], [6.728, 3.215, 2.088], [0.478, 6.363, 10.584], [4.078, 7.867, 7.008], [5.858, 0.152, 7.175], [8.051, 4.981, 9.786], [0.922, 9.414, 6.798], [8.946, 4.454, 6.922], [6.094, 4.527, 6.631], [7.314, 2.72, 8.025], [2.207, 4.666, 1.352], [5.36, 6.546, 4.743], [10.254, 0.178, 1.604], [8.708, 0.183, 6.962], [3.967, 1.847, 6.606], [2.077, 7.446, 4.871], [1.749, 4.167, 8.3], [1.504, 2.78, 6.363], [3.588, 5.366, 6.22], [8.187, 10.436, 4.081], [0.098, 8.154, 3.074], [3.1, 5.627, 10.045], [9.558, 7.508, 8.369], [2.951, 10.174, 5.74], [2.743, 1.691, 4.15], [0.265, 5.633, 6.315], [4.378, 3.619, 1.033], [0.687, 2.852, 3.034], [5.532, 8.856, 9.085], [5.911, 6.166, 8.291], [4.038, 1.362, 1.663], [10.115, 10.174, 8.893], [2.525, 1.823, 9.283], [3.64, 6.627, 2.607], [2.184, 7.941, 1.005], [4.892, 1.212, 10.155], [1.847, 8.089, 8.87], [7.665, 8.926, 6.302], [7.385, 0.154, 9.413], [0.404, 0.417, 4.665], [0.489, 3.346, 10.781], [9.103, 1.929, 2.855], [4.01, 9.918, 0.577], [7.997, 7.268, 3.574], [7.924, 4.234, 4.332], [6.863, 0.663, 1.466], [10.304, 8.154, 5.406], [4.71, 7.397, 0.51], [1.524, 10.26, 10.559], [3.49, 10.367, 8.625], [1.686, 1.571, 1.119], [6.233, 5.756, 2.077], [9.268, 3.831, 1.494], [10.446, 4.97, 8.93], [10.185, 2.27, 8.014], [1.586, 5.067, 4.127], [9.342, 1.636, 10.569], [2.663, 9.564, 3.158], [6.702, 3.077, 10.509], [10.024, 8.196, 0.302]], "Ta": [[3.773, 8.682, 1.962], [3.323, 5.653, 4.288], [0.357, 6.545, 4.742], [6.278, 4.129, 8.829], [9.501, 3.782, 3.495], [9.329, 7.617, 2.202], [9.103, 0.881, 8.803], [1.006, 8.452, 10.544], [5.955, 7.244, 9.9], [10.517, 2.079, 1.163], [2.716, 9.107, 7.498], [5.605, 10.717, 8.951], [7.129, 10.66, 5.671], [9.419, 6.416, 9.878], [7.567, 3.488, 6.147], [10.811, 3.915, 7.292], [3.92, 5.48, 0.869], [8.442, 0.113, 2.308], [7.406, 4.547, 0.942], [2.97, 0.672, 10.784]], "Ti": [[5.021, 6.323, 6.584], [3.001, 2.797, 7.844], [5.722, 2.059, 1.02], [1.334, 4.779, 10.107]]}}, "run_times": ["melt and quench on the learned potential PET-MAD-S 1.6 (with VASP's single points, to correct its pressure), 6 runs (100 atoms): 7,789 to 8,411 s each on 4 vCPUs (AMD EPYC).", "r²SCAN+rVV10 relaxation in VASP, 6 runs (100 atoms): 1,345 to 4,708 s each on 16 vCPUs (AMD EPYC, Intel Xeon).", "r²SCAN response to a field in VASP, 4 runs (100 atoms): 1,199 to 2,959 s each on 16 vCPUs (AMD EPYC, Intel Xeon).", "r²SCAN+rVV10 force constants in VASP, 4 runs (100 atoms): 968 to 1,464 s each on 16 vCPUs (AMD EPYC, Intel Xeon).", "r²SCAN+rVV10 elastic constants in VASP, 6 runs (100 atoms): 1,677 to 2,524 s each on 16 vCPUs (AMD EPYC, Intel Xeon).", "HSE06 levels in VASP, 4 runs (100 atoms): 215 to 334 s each on 16 vCPUs (AMD EPYC).", "r²SCAN optical spectrum in VASP, 4 runs (100 atoms): 557 to 1,112 s each on 16 vCPUs (AMD EPYC, Intel Xeon)."]}